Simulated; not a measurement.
{"formula": "Hf3Zr4Co2", "space_group": "C2/m", "property": "electric field gradients and quadrupole couplings", "method": {"name": "r²SCAN", "program": "dft", "known_error": "In our tests on 74 crystals, 83 quadrupole couplings of various elements lay typically 10% from the measured ones, and within 25% four times in five, though small ones can be far off."}, "notes": ["The gradients are for atoms at rest. Vzz is the tensor's principal value of largest size. A coupling is the size of eQVzz/h, for the isotope's tabulated quadrupole moment Q (Stone, IAEA, INDC(NDS)-0833, 2021). A site's number counts its element's sites in the structure's order.", "Spin–orbit coupling is left out, which can move the gradients at and beside Hf. In our tests it moved some heavy elements' by next to nothing, and Bi's in Bi₂Se₃ by over half.", "The remaining notes are on the crystal's structure and ground state.", "r²SCAN puts the magnetic metals Cr, Fe and Co too low in energy beside many of their compounds, so one that has been made can seem unstable, most of all where that element is among its competing phases."], "structure": {"cell": {"a": 16.157, "b": 3.214, "c": 7.982, "beta": 116.86}, "sites": [["Hf", "2a", 0, 0, 0], ["Hf", "4i", 0.0761, 0, 0.694], ["Zr", "4i", 0.2353, 0, 0.1747], ["Zr", "4i", 0.3844, 0, 0.6182], ["Co", "4i", 0.386, 0, 0.0365]], "relaxed_in": "r²SCAN", "starting_structure": "a calculated one from the Alexandria database"}, "values": {"sites": {"Hf1": {"Vzz_1e21_V_per_m2": 16.1, "asymmetry": 0.5, "isotope": "177Hf", "quadrupole_coupling_size_MHz": 1308, "highest_NQR_line_MHz": 273}, "Hf2": {"Vzz_1e21_V_per_m2": 10.4, "asymmetry": 0.29, "isotope": "177Hf", "quadrupole_coupling_size_MHz": 846, "highest_NQR_line_MHz": 180}, "Zr1": {"Vzz_1e21_V_per_m2": -6.07, "asymmetry": 0.21, "isotope": "91Zr", "quadrupole_coupling_size_MHz": 25.8, "highest_NQR_line_MHz": 7.68}, "Zr2": {"Vzz_1e21_V_per_m2": -3.97, "asymmetry": 0.69, "isotope": "91Zr", "quadrupole_coupling_size_MHz": 16.9, "highest_NQR_line_MHz": 4.71}, "Co": {"Vzz_1e21_V_per_m2": 6.77, "asymmetry": 0.46, "Vzz_axis": "along b", "isotope": "59Co", "quadrupole_coupling_size_MHz": 68.8, "highest_NQR_line_MHz": 14.4}}}, "ground_state": {"method": "r²SCAN", "program": "dft", "energy_above_hull_meV_per_atom": 135, "magnetic_order": "none"}, "notes_on_the_results": {"notes": ["By Löwdin's projections, Co's d orbitals hold 7.93 electrons, and dxy + dx²−y² − (dxz + dyz)/2 − dz² is −0.01, with z along the axis of Vzz. These counts move charge from anions to cations, so they compare only between sites with like neighbours, and to about 0.03 electron. A positive imbalance makes Vzz more positive, but uneven p orbitals, which aren't counted, often outweigh it.", "At Hf1, Hf2, Zr1 and Zr2, a coarser mesh of k-points may change the gradient by up to a quarter, or by 0.04 × 10²¹ V/m² where it is small."]}, "run_times": {"this_property": ["r²SCAN single point with electric field gradients, 2 runs (9 atoms): 22 s (1,080 k-points) and 81 s (2,400 k-points) on 16 vCPUs.", "r²SCAN single point (9 atoms, 450 k-points): 37 s on 16 vCPUs (Intel Xeon).", "Together these used 37 vCPU-minutes."]}}